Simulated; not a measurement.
{"material": "amorphous Ta₅₅Ge₄₀Zn₅ oxide", "family": "optical oxide films and glasses", "design": {"base": "Ta", "second": "Zn", "second_percent": 5, "third": "Ge", "third_percent": 40, "fourth": null, "fourth_percent": 0}, "nominal_atomic_percent": {"Ge": 12.4, "O": 68.99, "Ta": 17.05, "Zn": 1.55}, "method": "The learned potential PET-MAD-S 1.6 cooled 6 melts of about 99 atoms (starting temperature 4000 to 4300 K) at 87 to 94 K/ps, with its pressure corrected to DFT's, to 45% of their starting temperature, and then to 300 K in a few ps. r²SCAN+rVV10 then relaxed each glass's atoms and volume at 0 K. Springs kept the hot anions from pairing. So fast a quench leaves more disorder than a real glass has, and the composition may really crystallise or unmix. VASP then calculated the cells in r²SCAN+rVV10 at one k-point, without spin. A cell counts as relaxed if no force is over 0.15 eV/Å. A learned potential proposes how the ions follow a strain or a field, and directions in which it slides are pinned. That can leave one cell's modulus a fifth too high. The moduli are Voigt's averages, an upper bound. Neighbours are counted within 1.32 times the cation's usual distance to its three nearest anions, and their means are over the cations. The mean bond length averages each kind of bond's median. The formation energy is from the elements' crystals and molecules, whose runs had their own cutoff and k-meshes, with no correction. The electrons' responses are plain r²SCAN's. The spectrum is of independent electrons on a finer mesh, with the empty bands raised by HSE06's shift. Tauc's line is fitted where α is 30,000 to 200,000 per cm, and no gap is given where it ends well below the cells' lowest transitions. The index is at 633 nm, from ε∞ in a finite field, with that spectrum's dispersion.", "check_against_measurements": {"summary": "Against measurements on dense films and bulk glasses of oxides and oxynitrides, this method's mean error, and its root-mean-square error in a change, were: density 1% low and 5% (45 cases); Young's modulus 18% low and 21% (29 cases); index 1% high and 3% (34 cases); dielectric constant κ 3% low and 37% (76 cases); Tauc gap 13% low and 23% (31 cases, and 1 with no value). Over amorphous materials of all sorts, they were 1% high and 2% for 50 bond lengths, and 1% high and 13% for 53 coordination numbers. No formation energy or thermal conductivity was compared.", "properties": {"density": {"bar": "met", "least_change_taken_as_resolved": "12%"}, "Young's modulus": {"bar": "missed, with an error in a change of 21% (23% among films), against a bar of 11% and 64% for predicting no change", "least_change_taken_as_resolved": "26%"}, "refractive index": {"bar": "missed, with an error in a change of 4.1% among films, against a bar of 3.5% and 19% for predicting no change", "least_change_taken_as_resolved": "7%"}, "dielectric constant κ": {"bar": "missed, with an error in a change of 37% (45% among films), against a bar of 15% and 90% for predicting no change", "least_change_taken_as_resolved": "57%"}, "Tauc gap": {"bar": "missed, with an error in a change of 23%, against a bar of 9% and 39% for predicting no change", "least_change_taken_as_resolved": "26%"}, "mean bond length": {"bar": "missed, with an error in a change of 2.7% among films, against a bar of 2% and 22% for predicting no change", "least_change_taken_as_resolved": "4%"}, "mean coordination number": {"bar": "missed, with an error in a change of 13% (15% among films), against a bar of 10% and 69% for predicting no change", "least_change_taken_as_resolved": "17%"}}}, "density_g_per_cm3": {"mean": 6.077, "standard_error": 0.167, "cells": 6}, "youngs_modulus_gpa": {"mean": 67.616, "standard_error": 5.424, "cells": 5}, "refractive_index": {"mean": 1.922, "standard_error": 0.037, "cells": 4}, "static_dielectric_constant": {"mean": 12.069, "standard_error": 1.234, "cells": 4}, "tauc_gap_ev": {"mean": 4.878, "standard_error": 0.135, "cells": 4}, "mean_coordination": {"mean": 4.924, "standard_error": 0.071, "cells": 6}, "mean_bond_length_angstrom": {"mean": 1.885, "standard_error": 0.006, "cells": 6}, "formation_energy_ev_per_atom": {"mean": -2.484, "standard_error": 0.012, "cells": 6}, "reuss_lower_bound_on_youngs_modulus_gpa": 58.819, "neighbours": {"Ge": {"O": {"number": 4.151, "median_distance_angstrom": 1.757}}, "O": {"Ge": {"number": 0.739, "median_distance_angstrom": 1.757}, "Ta": {"number": 1.378, "median_distance_angstrom": 1.947}, "Zn": {"number": 0.093, "median_distance_angstrom": 1.993}}, "Ta": {"O": {"number": 5.539, "median_distance_angstrom": 1.947}}, "Zn": {"O": {"number": 4.222, "median_distance_angstrom": 1.993}}}, "spectrum": {"note": "Near and below the gap it includes the defect states that so fast a quench leaves.", "photon_energy_ev": [3.9, 4.4, 4.9, 5.4, 5.9, 6.4, 6.9, 7.4, 7.9], "epsilon_2": [0.0, 0.0, 0.058, 0.487, 1.901, 3.297, 4.095, 4.281, 4.014]}, "notes_on_the_results": {"remarks": ["Cell 1 gave no elastic constants. They came out unstable, which this method's noise can cause.", "HSE06's highest filled and lowest empty levels at Γ, which may be a defect's, lie 4.88, 4.66, 4.94, 4.95 eV apart in the cells. It puts the six levels on each side of the gap 1.13 eV further apart, on average, than r²SCAN does.", "Tauc's line is fitted to the cells' mean r²SCAN spectrum of independent electrons, raised by that much, where α is 30,000 to 200,000 cm⁻¹. α first reaches 10,000 cm⁻¹ at 5.00 eV and 100,000 cm⁻¹ at 5.60 eV.", "The cells' own indices are 1.910, 2.022, 1.848, 1.904, and those cells' mean density is 6.046 g/cm³."]}, "run_times": ["melt and quench on the learned potential PET-MAD-S 1.6 (with VASP's single points, to correct its pressure), 6 runs (96 to 103 atoms): 6,453 to 13,986 s each on 4 vCPUs (AMD EPYC, Intel Xeon).", "r²SCAN+rVV10 relaxation in VASP, 6 runs (96 to 103 atoms): 1,163 to 2,686 s each on 16 vCPUs (AMD EPYC, Intel Xeon).", "r²SCAN response to a field in VASP, 4 runs (96 to 101 atoms): 2,306 to 3,760 s each on 16 vCPUs (AMD EPYC, Intel Xeon).", "r²SCAN+rVV10 force constants in VASP, 4 runs (96 to 101 atoms): 1,050 to 1,915 s each on 16 vCPUs (AMD EPYC, Intel Xeon).", "r²SCAN+rVV10 elastic constants in VASP, with no result: 1,789 s on 16 vCPUs (AMD EPYC).", "HSE06 levels in VASP, 4 runs (96 to 101 atoms): 233 to 371 s each on 16 vCPUs (AMD EPYC, Intel Xeon).", "r²SCAN optical spectrum in VASP, 4 runs (96 to 101 atoms): 772 to 962 s each on 16 vCPUs (AMD EPYC, Intel Xeon).", "r²SCAN+rVV10 elastic constants in VASP, 5 runs (96 to 103 atoms): 1,470 to 3,455 s each on 16 vCPUs (AMD EPYC, Intel Xeon)."]}